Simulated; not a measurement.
{"formula": "MoO2F2", "space_group": "Pmc2_1", "property": "refractive index and optical absorption", "method": {"name": "r²SCAN+rVV10 by independent particles, moved to HSE06's gap, without excitons, local fields, phonons or spin–orbit coupling", "program": "dft", "known_error": "In our tests on 54 crystals with direct gaps over 1.2 eV, it missed the refractive index measured below the gap by 3% on average, while Abbe numbers were about a quarter too high, and absorption near the edge was often only half the measured."}, "notes": ["Local fields would lower the index and the absorption most for light polarised perpendicular to its layers. In our tests on four layered semiconductors, that index less the one within the layers was 0.2 to 0.6 too high, so a large birefringence may be half the real one, and a small one many times too small or of the wrong sign.", "The onsets share the error of HSE06's gap. In our tests on 35 oxides of early transition metals to which it gave over 4 eV, HSE06's gap was always wider than the measured one, mostly an edge of absorption, by 1.0 eV on average.", "Coordinates of k are in the reciprocal axes of the conventional cell.", "The remaining notes are on the crystal's structure and ground state.", "In a wide-gap oxide of Ti, V, Nb, Ta, Mo or W, the gap in r²SCAN+rVV10 is typically 0 to 15% below the measured edge of absorption, by our tests."], "caution": "The crystal's structure or ground state is in some doubt; see the notes after the results.", "structure": {"cell": {"a": 6.38, "b": 3.944, "c": 7.793}, "sites": [["Mo", "2a", 0, 0.0614, 0], ["O", "2a", 0, 0.0063, 0.219], ["O", "2a", 0, 0.4935, 0.9765], ["F", "4c", 0.278, 0.0289, 0.4558]], "relaxed_in": "r²SCAN+rVV10", "starting_structure": "a calculated one from the Alexandria database"}, "values": {"refractive_index_at_long_wavelengths": 1.73, "electronic_permittivity": 2.98, "refractive_index_at_589_nm": 1.77, "refractive_index_at_589_nm_by_polarisation": {"along a": 1.63, "along b": 1.84, "along c": 1.84}, "birefringence_at_long_wavelengths": 0.184, "birefringence_at_589_nm": 0.209, "abbe_number": 24, "onset_of_direct_absorption_at_1_per_μm_eV": 5.08, "onset_above_band_gap_eV": 1.06, "onset_of_direct_absorption_at_10_per_μm_eV": 5.17, "direct_absorption_at_589_nm_per_μm": 0, "efficiency_of_an_ideal_solar_cell_0.5_μm_thick_by_direct_absorption_percent": 0.0}, "ground_state": {"method": "r²SCAN+rVV10", "program": "dft", "energy_above_hull_meV_per_atom": 61, "magnetic_order": "none"}, "notes_on_the_results": {"notes": ["Every transition is moved up by 1.07 eV, which makes the least direct gap 4.70 eV, as in HSE06. The band gap in HSE06 is 4.02 eV, and without phonons nothing is absorbed between the two.", "The transition across r²SCAN+rVV10's least direct gap, at the zone-boundary point k = (0.5, 0.5, 0), is forbidden or nearly so: its Kane energy 2|p|²/m is under 0.01 eV. The first transition at that point whose mean Kane energy is 1 eV or more lies 1.83 eV higher.", "Direct absorption that is under 1 per μm, but can still matter in a thick piece, begins at the least direct gap of 4.70 eV.", "Some polarisation reaches 1 per μm at 5.07 eV, and at 5.68 eV all of them do, a spread of 0.61 eV. By axis, it is first reached at 5.68 eV along a, 5.07 eV along b and 5.16 eV along c.", "Up to 12 eV, the mean ε₂, smoothed, has peaks of 9.7 at 6.5 eV, 2.6 at 7.4 eV and 3.6 at 8.9 eV.", "The remaining notes are on the crystal's structure and ground state.", "The crystal lies 61 meV per atom above another structure of this formula, one from Alexandria in space group Cmcm."]}, "run_times": {"this_property": ["HSE06 single point with band energies (10 atoms, 45 k-points, bands at 6 k-points): 19 s on 16 vCPUs (AMD EPYC).", "r²SCAN+rVV10 single point with independent-particle optics, 2 runs (10 atoms, 90 k-points): 23 s (1 k-point for the optics, 31 empty bands) and 2.6 min (49 empty bands) on 4 vCPUs (AMD EPYC).", "Together these used 17 vCPU-minutes."]}}